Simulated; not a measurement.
{"formula": "TaRu", "space_group": "Pm-3m", "property": "phonon-limited electrical resistivity", "method": {"name": "An attempt at harmonic phonons and their coupling to each spin's electrons by linear response in PBEsol, without spin–orbit coupling", "program": "dft", "known_error": "It leaves out magnons and disorder of the spins, and in our tests it gave 0.24 to 0.79 times the measured resistivities of seven magnets that are ordered at 300 K, and Fe's current a polarisation of 21%, against 77% measured in a film (arXiv:2412.20531)."}, "notes": ["It's in PBEsol since we don't run r²SCAN's linear response on magnets.", "The remaining notes are on the crystal's structure and ground state.", "A real form can lie above another if it is made at high pressure or temperature. DFT can also misrank two forms, as r²SCAN puts rutile above anatase, and hcp Co above bcc.", "The magnetic orders were compared without spin–orbit coupling, which is strong on Ru, and can change which is lowest.", "r²SCAN can give a metal moments that are too large, or that the real one lacks, and can choose the wrong order."], "caution": "The crystal's structure or ground state is in some doubt; see the notes after the results.", "structure": {"cell": {"a": 3.16}, "sites": [["Ta", "1a", 0, 0, 0], ["Ru", "1b", 0.5, 0.5, 0.5]], "relaxed_in": "r²SCAN", "starting_structure": "a calculated one from the Materials Project"}, "values": {"resistivity_300K_microohm_cm": null}, "ground_state": {"method": "r²SCAN", "program": "dft", "energy_above_hull_meV_per_atom": 98, "magnetic_order": "ferromagnetic"}, "notes_on_the_results": {"notes": ["No value is given. PBEsol loses its moments, so the response would be of another state than the ground state's. Either state may be the real one.", "The remaining notes are on the crystal's structure and ground state.", "The crystal lies 98 meV per atom above another structure of this formula, one from our own calculations in space group P2/m."]}, "run_times": {"this_property": ["PBEsol single point (2 atoms, 7×7×7 k-mesh, spin-polarised): 5 s on 4 vCPUs (Intel Xeon).", "PBEsol relaxation, 3 runs (2 atoms): from 7 s (2,916 k-points, 5 steps) to 10 s (6,912 k-points, spin-polarised, 2 steps) on 4 vCPUs (Intel Xeon), summing to 25 s.", "Together these used 2.0 vCPU-minutes."]}}